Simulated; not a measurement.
{"formula": "Y(SeH)Se", "space_group": "Pmn2_1", "property": "band gap", "method": {"name": "HSE06, without phonons or spin–orbit coupling, but for the values that name the coupling", "program": "dft", "known_error": "In our tests on 150 semiconductors to which it gave 1 to 4 eV, HSE06 missed the measured gap by 0.3 eV on average, and was up to about 1 eV too narrow in ionic ones."}, "notes": ["HSE06's band edges were sought on its k-mesh, at points where the ground state's bands lie at or near their edges, and where its own levels pointed to a narrower gap. So a place that symmetry doesn't fix is usually taken from those bands, and is only rough.", "The change that spin–orbit coupling makes to the gap is from HSE06 made self-consistent with it.", "In our tests on 16 gaps under 4 eV, HSE06 with the coupling was 0.2 eV narrower than measured on average, and it can be 1 eV narrower in an ionic crystal.", "Coordinates of k are in the reciprocal axes of the conventional cell."], "values": {"band_gap_eV": 2.43, "gap_type": "indirect", "valence_top_at": "Γ", "conduction_bottom_at": "near k = (0.38, 0, 0)", "least_direct_gap_eV": 2.78, "least_direct_gap_at": "Γ", "band_gap_with_spin_orbit_eV": 2.28, "least_direct_gap_with_spin_orbit_eV": 2.63}, "structure": {"cell": {"a": 4.153, "b": 8.252, "c": 5.63}, "sites": [["Y", "2a", 0, 0.1354, 0], ["H", "2a", 0, 0.5905, 0.2795], ["Se", "2a", 0, 0.11, 0.5013], ["Se", "2a", 0, 0.6247, 0.5362]], "relaxed_in": "r²SCAN+rVV10", "starting_structure": "a calculated one from the Alexandria database"}, "ground_state": {"method": "r²SCAN+rVV10", "program": "dft", "energy_above_hull_meV_per_atom": 37, "band_gap_eV": 1.94, "magnetic_order": "none"}, "run_times": {"this_property": ["HSE06 single point with band energies, 2 runs (8 atoms): 15 s (54 k-points, bands at 5 k-points) and 19 s (64 k-points, bands at 2 k-points) on 16 vCPUs (AMD EPYC).", "r²SCAN+SOC single point with band energies (8 atoms, 36 k-points, with a search for the band edges over many further k-points): 9 s on 16 vCPUs (Intel Xeon).", "HSE06+SOC single point with band energies (8 atoms, 54 k-points, bands at 2 k-points): 3.2 min on 16 vCPUs (Intel Xeon).", "r²SCAN single point, 2 runs (8 atoms): 9 s (48 k-points) and 19 s (210 k-points) on 4 vCPUs (Intel Xeon).", "r²SCAN single point with band energies, 2 runs (8 atoms, 48 k-points): 13 s (bands at 11 k-points) and 46 s (bands at 88 k-points) on 4 vCPUs (Intel Xeon).", "Together these used 68 vCPU-minutes."]}}